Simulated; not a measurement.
{"formula": "Sr3Zn7Al2", "space_group": "R-3m", "property": "electric field gradients and quadrupole couplings", "method": {"name": "r²SCAN", "program": "dft", "known_error": "In our tests on 74 crystals, 83 quadrupole couplings of various elements lay typically 10% from the measured ones, and within 25% four times in five, though small ones can be far off."}, "notes": ["The gradients are for atoms at rest. Vzz is the tensor's principal value of largest size. A coupling is the size of eQVzz/h, for the isotope's tabulated quadrupole moment Q (Stone, IAEA, INDC(NDS)-0833, 2021). A site's number counts its element's sites in the structure's order."], "caution": "Some of these results are doubtful; see the notes after them.", "values": {"sites": {"Sr1": {"Vzz_1e21_V_per_m2": 4.51, "asymmetry": 0.0, "isotope": "87Sr", "quadrupole_coupling_size_MHz": 33.3, "highest_NQR_line_MHz": 5.55}, "Sr2": {"Vzz_1e21_V_per_m2": -0.44, "asymmetry": 0.0, "isotope": "87Sr", "quadrupole_coupling_size_MHz": 3.25, "highest_NQR_line_MHz": 0.542}, "Zn1": {"Vzz_1e21_V_per_m2": 0.37, "asymmetry": 0.0, "isotope": "67Zn", "quadrupole_coupling_size_MHz": 1.09, "highest_NQR_line_MHz": 0.327}, "Zn2": {"Vzz_1e21_V_per_m2": -1.46, "asymmetry": 0.51, "isotope": "67Zn", "quadrupole_coupling_size_MHz": 4.32, "highest_NQR_line_MHz": 1.24}, "Al": {"Vzz_1e21_V_per_m2": -1.35, "asymmetry": 0.0, "Vzz_axis": "along c", "isotope": "27Al", "quadrupole_coupling_size_MHz": 4.79, "highest_NQR_line_MHz": 1.44}}}, "structure": {"cell": {"a": 5.694, "c": 26.295}, "sites": [["Sr", "3a", 0, 0, 0], ["Sr", "6c", 0, 0, 0.1433], ["Zn", "3b", 0, 0, 0.5], ["Zn", "18h", 0.166, 0.834, 0.253], ["Al", "6c", 0, 0, 0.3341]], "relaxed_in": "r²SCAN", "starting_structure": "a calculated one from the Alexandria database"}, "ground_state": {"method": "r²SCAN", "program": "dft", "energy_above_hull_meV_per_atom": 83, "magnetic_order": "none"}, "notes_on_the_results": {"notes": ["By Löwdin's projections, Al's p orbital along the axis of Vzz holds 1.10 electrons, and the two across it 0.87 each on average. These counts move charge from anions to cations, so they compare only between sites with like neighbours, and to about 0.03 electron. In our tests such counts followed large changes of a gradient, but not always those of about 10%.", "At Sr1, Sr2, Zn1 and Zn2, a coarser mesh of k-points may change the gradient by up to a quarter, or by 0.04 × 10²¹ V/m² where it is small."]}, "run_times": {"this_property": ["r²SCAN single point with electric field gradients (12 atoms, 864 k-points): 12 s on 16 vCPUs (AMD EPYC).", "r²SCAN single point with electric field gradients (12 atoms, 392 k-points): 20 s on 4 vCPUs (AMD EPYC).", "r²SCAN single point (12 atoms, 392 k-points): 30 s on 4 vCPUs (AMD EPYC).", "Together these used 6.5 vCPU-minutes."]}}